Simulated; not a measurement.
{"formula": "CsIn4Br5", "space_group": "I4/mmm", "property": "orbital make-up of the electronic states", "method": {"name": "r²SCAN+rVV10, with Löwdin's projections of the states", "program": "our DFT code", "known_error": "In our tests on 61 crystals, our DFT code and VASP agreed within 0.05 eV on a centre and 1 point on a share nine times in ten, but another choice of orbitals often changes a share by 10 to 60% of itself, and typically moves a centre by 0.1 eV, or by 0.3 for an early metal's d and 0.7 for a metal's p."}, "notes": ["Our DFT code projects the states on free atoms' orbitals, made orthogonal by Löwdin's method, and our own script averages over energy, so counts and shares are approximate.", "A shell's centre is the mean energy of the middle 80% of its filled states, over all its element's atoms, and its marks are the means around their 10% and 90% points. Its count includes its share of the bonds, so a formally empty shell has one too.", "Energies are from the valence-band top, and states are counted down to −17 eV. A shell may have gaps between its marks, so its centre is a mean and needn't be a level. Weight in a distant band can pull a mark far out, and the centre too.", "The shares of the highest filled and the lowest empty state are means over any states that are degenerate with them. Those within 0.3 eV can differ, since a flatter band nearby can outweigh that state.", "The rest of the states lies in shells that aren't named, such as most elements' outer s, or in no orbital, as between the atoms. Most metals' empty p shells aren't projected on, so their neighbours' counts and shares take in part of that weight.", "The empty d shell of Cs isn't projected on, so the other atoms' shares take in part of that weight.", "These states are calculated without spin–orbit coupling, which would split Br 4p, Cs 5p and In 5p.", "The remaining notes are on the crystal's structure and ground state.", "The gap of a halide in r²SCAN+rVV10 is typically 25 to 35% too narrow, by our tests."], "structure": {"cell": {"a": 4.75, "c": 33.463}, "sites": [["Cs", "2a", 0, 0, 0], ["In", "4e", 0, 0, 0.2016], ["In", "4e", 0, 0, 0.3975], ["Br", "2b", 0, 0, 0.5], ["Br", "4e", 0, 0, 0.1092], ["Br", "4e", 0, 0, 0.3056]], "relaxed_in": "r²SCAN+rVV10", "starting_structure": "a calculated one, made by putting other elements into a structure from the Materials Project or the Crystallography Open Database and relaxing it with the learned potential PET-OMat"}, "values": {"filled_shells": {"Cs 5p": {"electrons_per_atom": 6.0, "centre_eV": -7.97, "lower_mark_eV": -8.2, "upper_mark_eV": -7.4}, "In 5s": {"electrons_per_atom": 1.9, "centre_eV": -3.0, "lower_mark_eV": -4.9, "upper_mark_eV": -0.7}, "In 5p": {"electrons_per_atom": 0.8, "centre_eV": null, "lower_mark_eV": null, "upper_mark_eV": -1.6}, "Br 4p": {"electrons_per_atom": 5.4, "centre_eV": -2.75, "lower_mark_eV": -4.4, "upper_mark_eV": -1.3}}, "shares_within_0.3_eV_of_the_valence_band_top_percent": {"Br 4p": 49, "In 5s": 47, "In 5p": 3, "the rest": 1}, "shares_within_0.3_eV_of_the_conduction_band_bottom_percent": {"In 5p": 82, "Br 4p": 4, "In 5s": 2, "the rest": 13}, "shares_of_the_highest_filled_state_percent": {"Br 4p": 50, "In 5s": 49, "In 5p": 1, "the rest": 1}, "shares_of_the_lowest_empty_state_percent": {"In 5p": 84, "Br 4p": 2, "In 5s": 1, "the rest": 14}}, "ground_state": {"method": "r²SCAN+rVV10", "program": "our DFT code", "energy_above_hull_meV_per_atom": 95, "magnetic_order": "none"}, "notes_on_the_results": {"notes": ["Part of In 5p lies far down, among the s bands, which pull its lower mark down to −15.0 eV, and can pull its centre too, which comes out at −4.42 eV, so neither is given as a value.", "The highest energy at which Cs 5p holds most of the states is −7.76 eV, and the next band begins 2.55 eV above that.", "The remaining notes are on the crystal's structure and ground state.", "Another structure of this formula, one from Alexandria in space group C2/m, lies 11 meV per atom below the crystal."]}, "run_times": {"this_property": ["Our DFT code, r²SCAN+rVV10 single point with density of states (10 atoms, 6×6×6 k-mesh, 12×12×12 k-mesh for the density of states): 30 s on 16 vCPUs (Intel Xeon)."]}}